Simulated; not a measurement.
{"formula": "BaBiBO4", "space_group": "P2_1/m", "property": "relaxed structure and formation energy", "method": {"name": "r²SCAN", "program": "dft", "known_error": "On oxides and halides in our tests, it missed measured formation enthalpies by 0.07 eV per atom and volumes by 1% on average. Its competing phases and elements may have used any of our builds. Put on one zero, their energies agreed within 0.13 meV per atom in nine of ten, but about one magnetic run in fifty ended in another state."}, "notes": ["A learned potential took the relaxation's first steps, and DFT finished it. No distortion of lower symmetry was looked for, except any that an order of spins or orbitals brings, so the crystal may be unstable against one.", "The values with spin–orbit coupling rest on a further run, with no atom moved. All the others leave it out. In our tests on four compounds of Pb, formation energies lay 0.12 eV per atom below measured enthalpies on average without the coupling, and 0.03 below with it.", "The hull is built from a list of measured and predicted phases of these elements, in the same method. Most of those were relaxed by a learned potential and then loosely by DFT, which in a few left the potential's cell as it was.", "Without spin–orbit coupling, which lowers free atoms of Tl, Pb, Bi and Po, the cohesive energy is too high.", "A label such as O1 counts that element's sites, in the structure's order.", "The formation energy is relative to bcc Ba, rhombohedral Bi, α-rhombohedral B and O₂ molecules.", "With spin–orbit coupling a gap in r²SCAN is usually too narrow, so it needn't be nearer the real one than the gap without."], "values": {"formation_energy_eV_per_atom": -2.32, "energy_above_hull_meV_per_atom": 79, "cohesive_energy_eV_per_atom": 5.45, "band_gap_eV": 3.03, "gap_is_direct": false, "least_direct_gap_eV": 3.14, "density_g_per_cm3": 6.69, "volume_Å3_per_atom": 14.93, "magnetic_order": "none", "formation_energy_with_spin_orbit_eV_per_atom": -2.261, "band_gap_with_spin_orbit_eV": 2.83, "least_direct_gap_with_spin_orbit_eV": 2.93, "dimensions_of_bonding": 3, "is_polar": false, "nearest_neighbours_Å": {"B–O": 1.48, "Bi–O": 2.14, "Ba–O": 2.68}, "neighbours": {"Ba": "8 O at 2.68 to 3.02 Å", "Bi": "6 O (4 at 2.14 to 2.44 and 2 at 2.83 Å) [2 more O at 3.37 Å]", "B": "4 O (3 at 1.48 and 1 at 1.54 Å)", "O1": "1 B at 1.54 Å, 3 Bi (1 at 2.14 and 2 at 2.83 Å) and 1 Ba at 3.02 Å", "O2": "1 B at 1.48 Å, 1 Bi at 2.44 Å (B–O–Bi 88°) and 3 Ba (1 at 2.78 and 2 at 2.84 Å)", "O3": "1 B at 1.48 Å, 1 Bi at 2.20 Å (B–O–Bi 111°) and 2 Ba at 2.68 and 2.71 Å"}, "shortest_distances_of_other_pairs_Å": {"Bi–B": 2.8, "Ba–B": 3.19, "Ba–Bi": 3.5, "Ba–Ba": 3.77, "Bi–Bi": 3.78}, "lowest_mixture_of_other_formulas": [{"formula": "Ba3Bi(BO3)3", "space_group": "R-3", "share_of_atoms": 0.762, "formation_energy_eV_per_atom": -2.728, "structure_is_by_analogy": true}, {"formula": "Bi2O3", "space_group": "P2_1/c", "share_of_atoms": 0.238, "formation_energy_eV_per_atom": -1.284, "structure_is_from": "the Materials Project"}], "energy_above_that_mixture_meV_per_atom": 64}, "structure": {"cell": {"a": 5.831, "b": 5.291, "c": 7.359, "beta": 112.97}, "sites": [["Ba", "2e", 0.2058, 0.25, 0.4595], ["Bi", "2e", 0.2712, 0.25, 1.0064], ["B", "2e", 0.7541, 0.25, 0.7962], ["O", "2e", 0.9109, 0.25, 0.0194], ["O", "2e", 0.921, 0.25, 0.6873], ["O", "4f", 0.4053, 0.522, 0.2509]], "relaxed_in": "r²SCAN", "before_relaxation": {"source": "a calculated one from the Alexandria database", "space_group": "P2_1/m", "cell": {"a": 5.713, "b": 5.393, "c": 7.36, "beta": 111.46}, "sites": [["Ba", "2e", 0.2048, 0.25, 0.4493], ["Bi", "2e", 0.2711, 0.25, 0.9936], ["B", "2e", 0.7433, 0.25, 0.8028], ["O", "2e", 0.9013, 0.25, 0.0234], ["O", "2e", 0.916, 0.25, 0.6891], ["O", "4f", 0.4193, 0.525, 0.2432]]}}, "notes_on_the_results": {"notes": ["Through its 8 O, Ba shares a face with 1 Bi, edges with 4 Ba, 2 Bi and 3 B, and corners with 2 Ba, 3 Bi and 2 B. Through its 6 O, Bi shares a face with 1 Ba, edges with 2 Ba, 2 Bi and 3 B, and corners with 3 Ba and 2 Bi (Bi–O–Bi 138°). Through its 4 O, B shares edges with 3 Ba and 3 Bi, and corners with 2 Ba.", "The crystal lies 79 meV per atom above another structure of this formula, one from the Materials Project in space group Pnma. That structure has a formation energy of −2.400 eV per atom and 15.4 Å³ per atom, and is listed with 28 atoms in its primitive cell. On its own mesh of k-points, that structure's gap is 4.2 eV in r²SCAN. The Materials Project or the COD lists a sample in that space group.", "No moments survive from a start with parallel spins.", "The band gap is indirect, from a point near k = (0.5, 0.2, 0) to a point near k = (0.5, 0.35, −0.5). The least direct gap lies at a point near k = (0.5, 0.33, −0.49). Here k is in the reciprocal axes of the conventional cell.", "Without spin–orbit coupling, a wide gap in r²SCAN of an oxide of Bi is typically within about 10% of the measured edge of absorption."]}, "run_times": {"relaxation_and_ground_state": ["The learned potential PET-MAD, first guess at the structure, which DFT may not use (14 atoms): 13 s on 4 vCPUs (AMD EPYC).", "r²SCAN single point, 3 runs (14 atoms): from 8 s (30 k-points) to 20 s (200 k-points) on 4 vCPUs, summing to 39 s.", "r²SCAN relaxation (14 atoms, 48 k-points, 9 steps): 10 s on 16 vCPUs (AMD EPYC).", "r²SCAN single point with band energies (14 atoms, 48 k-points, bands at 115 k-points): 18 s on 16 vCPUs (Intel Xeon).", "r²SCAN single point with band energies, 2 runs (14 atoms, 48 k-points): 19 s (bands at 47 k-points) and 25 s (bands at 30 k-points) on 4 vCPUs (Intel Xeon).", "r²SCAN+SOC single point with band energies, 2 runs (14 atoms, 30 k-points): 10 s (bands at 16 k-points) and 16 s (with a search for the band edges over many further k-points) on 16 vCPUs (AMD EPYC).", "Together these used 21 vCPU-minutes."]}}